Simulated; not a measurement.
{"formula": "MnFeAl", "space_group": "I4mm", "property": "Bader charges", "method": {"name": "r²SCAN, with Bader's analysis of the density", "program": "our DFT code", "known_error": "In our tests on over 100 crystals, our DFT code's and VASP's mean charges of an element differed by 0.01 e in the median, and by about 0.3 e at most, in perchlorates, where our DFT code's match a calculation with all the electrons."}, "notes": ["A Bader charge is not an oxidation state: in a salt it's usually smaller, and in an alloy it also counts how the atoms share the space.", "Our own script averages the atoms' charges, and gives any maximum of the density on a bond between two like atoms of a non-metal or metalloid to those atoms.", "Electrons between the atoms, as in an electride, count as an atom's unless the density has a maximum there.", "The remaining notes are on the crystal's structure and ground state.", "r²SCAN puts the magnetic metals Cr, Fe and Co too low in energy beside many of their compounds, so one that has been made can seem unstable, most of all where that element is among its competing phases.", "r²SCAN can give a metal moments that are too large, or that the real one lacks, and can choose the wrong order.", "r²SCAN's large moments on Mn made several metals' volumes over 5% too large in our tests."], "caution": "The crystal's structure or ground state is in some doubt; see the notes after the results.", "structure": {"cell": {"a": 3.054, "c": 8.542}, "sites": [["Mn", "2a", 0, 0, 0], ["Fe", "2a", 0, 0, 0.337], ["Al", "2a", 0, 0, 0.6789]], "relaxed_in": "r²SCAN", "starting_structure": "a calculated one from the Alexandria database"}, "values": {"mean_charges_e": {"Mn": -0.1, "Fe": -0.86, "Al": 0.96}, "mean_basin_volumes_Å3": {"Mn": 13.9, "Fe": 15.9, "Al": 10.0}}, "ground_state": {"method": "r²SCAN", "program": "our DFT code", "energy_above_hull_meV_per_atom": 96, "magnetic_order": "ferromagnetic"}, "notes_on_the_results": {"notes": ["The remaining notes are on the crystal's structure and ground state.", "The crystal's relaxation moved far from the starting structure.", "Another structure of this formula, one from Alexandria in space group P4/nmm, lies 52 meV per atom below the crystal."]}, "run_times": {"this_property": ["Our DFT code, r²SCAN single point with Bader charges (3 atoms, 6,400 k-points, spin-polarised): 94 s on 4 vCPUs (AMD EPYC)."]}}